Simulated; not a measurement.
{"fragment": "SiH3SiH2SiH2", "formula": "Si3H7", "covered_by": "CO*, 6 in the cell, or 5.7 a nm²", "face": "δ-Ni₂Si(100)", "about": "Part of a network of reactions for the thermal atomic layer deposition of Ni2Si on itself. The slab was cut from the crystal at rev-vdW-DF2's lattice (a = 5.016, b = 3.715, c = 7.040 Å), and is 6.9 Å thick, with its lowest 44% of atoms held and Ni outermost. In rev-vdW-DF2 it had the lowest surface energy, by only 1 to 3%, of 57 endings of 9 low-index faces that aren't polar, each in its smallest cell, at chemical potentials midway between those of the film's equilibria with its two neighbouring solids. In rev-vdW-DF2's tests of this slab with Cl, CO and an adatom, a finer k-mesh than the energies' moved an energy of adsorption by up to 0.007 eV (0.5%), a wider cell (where the site was the same) by 0.009 eV (0.7%), and more held layers by 0.07 eV (5.0%), where the percentages are of those energies' mean size. The film is taken to be this form of the crystal, though it may grow in another, or be amorphous.", "method": "Plane-wave PAW DFT in our DFT code. rev-vdW-DF2 made the structures and vibrations, from starts that learned potentials proposed, and r²SCAN+rVV10, optB88-vdW and RPBE are single points on those structures. optB88-vdW is close kin to rev-vdW-DF2, so their agreement shows little. RPBE has no dispersion, so it binds large fragments too weakly, to the slab and to each other. A star marks what is adsorbed. Energies are electronic, with no zero-point energy unless they say so. PET-MAD ran with D3 dispersion. The slab is Ni48Si24, with its lowest 32 atoms held, in a cell of 1.05 nm² by 25 Å, with a dipole correction. Its k-mesh is 2×2 shifted for structures and 3×3 for energies, which are extrapolated from a Gaussian smearing of 0.2 eV. Each energy had a search for lower electronic states. rev-vdW-DF2's also tested for a magnet, and the other methods have spin only where it found one. In a bond or a structure the slab's atoms are marked (s) and the layer's (l), and z is from the slab's highest atom under the layer alone. Atoms count as bonded within 1.22 times the sum of their covalent radii plus 0.1 Å, and hollows of different stacking aren't told apart. Wavenumbers are with the slab held still, so by the reduced mass the stretch of a bond to one of its atoms is too low, by up to about half where that atom is much the lighter. The layer is held still too, so the stretch of a heavy atom's bond to one of its light atoms can be several times too low. The layer's copies are spectators, and whatever the equation names is added to them. Every structure has that same count, which stay whole on the slab but are arranged anew, and its energy is taken against the layer alone, as its own search arranged it, which needn't be the lowest way. What is added can squeeze the spectators into the rest of a small cell, which can cost more than on a wide face at this coverage. Only a metal atom that is added, bare or in a complex, may bond to spectators, and not if one of its ligands is their like. Any other bond to one counts as another species, and so as another step. Whether such a layer would form, or last at a process's temperature, isn't tested here.", "the_layer_alone_in_rev-vdW-DF2": {"copies_by_their_bonds": {"C to 1 Ni": 6}}, "known_errors": ["Against 9 binding energies of H, O and small molecules on Ru, Rh and Ir, derived from measurements, the mean absolute error was 0.33 eV (29% of the mean size) in rev-vdW-DF2, 0.49 (43%) in r²SCAN+rVV10, 0.33 (29%) in optB88-vdW and 0.29 (25%) in RPBE. In rev-vdW-DF2, all of them were too strong. RPBE's error is mostly that of NH₃ and two alkanes, which it binds too weakly or not at all. In rev-vdW-DF2, 7 differences between them of over 0.2 eV (0.61 on average) were 25% off, and 100% had the right sign. So rev-vdW-DF2 missed our pass mark (0.2 eV and 25%, with differences under 50% off and 85% right in sign). Trends between faces are barely tested. No measured case had a halogen, a precursor or a large ligand, or was on Mo or a compound.", "That check is of clean faces. Among spectators only two values were checked, water's binding among O on Ru and CO's barrier to burning among O on Rh (with 0.44 of a layer, against the measured 0.5), and the mean absolute error was 0.18 eV (20% of the mean size) in rev-vdW-DF2, 0.33 (37%) in r²SCAN+rVV10, 0.18 (21%) in optB88-vdW and 0.27 (30%) in RPBE. These are too few for a pass.", "A lower arrangement may exist. A fragment that is no step's reactant has seldom had such a start.", "Of 161 random states and tops on covered faces, a search twice as long from another seed found one lower by over 0.1 eV for 29 (18%), by 1.12 eV at most, and only a higher one for 25. It found one for 1 of the 2 that had none.", "In 14 random cases with no spin in the narrower cells, VASP's r²SCAN+rVV10 gave the saddles' heights over their two ends within 0.008 eV of this program's on average (1.0% of their mean size), and 0.04 eV at worst."], "search": "The learned potential PET-MAD relaxed 64 starts, and then 32 changes to the lowest. Some were set aside, as it bonded to a spectator (14 starts); it broke up (9 starts). Another learned potential relaxed the lowest again. DFT relaxed 5 of the proposed structures.", "reaction": "3 SiH4(g) → SiH3SiH2SiH2* + 2.5 H2(g)", "its_energy_eV": {"covered": {"rev-vdW-DF2": -1.49, "r²SCAN+rVV10": -1.67, "optB88-vdW": -1.45, "RPBE": -0.13, "range": "1.54 eV, 130% of their mean size (0.22 eV without RPBE)", "signs": "agree"}, "clean": {"rev-vdW-DF2": -3.74, "r²SCAN+rVV10": -4.16, "optB88-vdW": -3.29, "RPBE": -2.49}}, "rise_from_the_clean_face_eV": {"rev-vdW-DF2": 2.25, "r²SCAN+rVV10": 2.48, "optB88-vdW": 1.84, "RPBE": 2.36, "range": "0.64 eV, 29% of their mean size (0.64 eV without RPBE)", "signs": "agree"}, "in_rev-vdW-DF2": {"bonded": "Si to 2 Ni; Si to 1 Ni", "bonded_on_the_clean_face": "Si to 3 Ni and 2 Si; H to 1 Ni (×4); Si to 2 Ni (×2)", "bonds_to_the_slab_Å": {"Si1–Ni(s)": [2.26, 2.3], "Si4–Ni(s)": [2.32]}, "own_bonds_Å": {"Si1–H2": 1.5, "Si1–H3": 1.5, "Si1–Si4": 2.63, "Si4–H5": 1.5, "Si4–H6": 1.5, "Si4–Si7": 2.4, "Si7–H8": 1.49, "Si7–H9": 1.49, "Si7–H10": 1.5}, "bader_charge_e": 0.44, "bader_charges_e": {"Si1": 1.58, "Si4": 1.3, "Si7": 1.97}, "work_function_eV": {"the_layer_alone": 5.7, "with_it": 5.45}, "wavenumbers_cm-1": "44 66 104 124 125 154 195 259 326 386 402 457 479 511 584 611 649 688 837 881 910 914 928 2102 2119 2127 2137 2143 2170 2181", "to_the_nearest_spectators_Å": ["H3–C(l) 2.88", "H2–C(l) 2.93", "Si4–C(l) 3.64"], "structure_Å": "Si1 0.00 0.00 1.50; H2 -0.56 1.12 2.32; H3 1.12 -0.60 2.29; Si4 -1.81 -1.80 2.14; H5 -3.30 -1.65 2.16; H6 -1.46 -3.24 2.31; Si7 -1.39 -0.95 4.34; H8 0.05 -0.90 4.71; H9 -2.01 0.39 4.51; H10 -2.09 -1.95 5.21; Ni(s) 0.54 0.61 -0.65; Ni(s) -1.18 -1.19 -0.01; C(l) 3.58 -1.77 1.35; C(l) -1.99 3.49 1.36; C(l) -4.21 -4.43 1.40"}, "run_times": ["a search for a fragment's layers with the learned potential PET-MAD (112 atoms): 4,357 s on 16 vCPUs (AMD EPYC).", "anneals by molecular dynamics, and relaxations with a learned potential, and not DFT (84 atoms): 110 s on one shared H100.", "relaxations with a learned potential, and not DFT, 2 runs (84 to 94 atoms): 2 s each on one shared H100.", "rev-vdW-DF2 relaxation of a slab in our DFT code, 10 runs (84 to 94 atoms): 111 to 367 s each on 16 vCPUs (AMD EPYC, Intel Xeon).", "rev-vdW-DF2 single point on a slab in our DFT code, with a search for lower electronic states, 5 runs (84 to 94 atoms): 28 to 732 s each on 16 vCPUs (AMD EPYC, Intel Xeon).", "a search for a fragment's poses with the learned potential PET-MAD (82 atoms): 489 s on 16 vCPUs (AMD EPYC).", "a search for a fragment's poses among spectators with the learned potential PET-MAD (94 atoms): 382 s on 16 vCPUs (AMD EPYC).", "r²SCAN+rVV10 single point on a slab in our DFT code, with a search for lower electronic states, 2 runs (84 to 94 atoms): 256 to 268 s each on 16 vCPUs (Intel Xeon).", "optB88-vdW single point on a slab in our DFT code, with a search for lower electronic states, 2 runs (84 to 94 atoms): 74 to 115 s each on 16 vCPUs (Intel Xeon).", "RPBE single point on a slab in our DFT code, with a search for lower electronic states, 2 runs (84 to 94 atoms): 32 to 66 s each on 16 vCPUs (AMD EPYC, Intel Xeon).", "rev-vdW-DF2 force constants of an adsorbate by finite differences in our DFT code, 2 runs (94 atoms): 367 to 395 s each on 16 vCPUs (AMD EPYC)."]}